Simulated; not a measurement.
{"formula": "ZnSn0.125Si0.875As2", "space_group": "I-42d", "property": "random alloy", "of": {"alloy": "ZnSn1-xSixAs2", "x": 0.875}, "method": {"name": "r²SCAN+rVV10 on a special quasirandom cell of 96 atoms, at 0 K and without the entropy of mixing; the gap is HSE06's without spin–orbit coupling, self-consistent on one k-point, plus what a dense mesh adds in the end members, and with degenerate band edges averaged", "program": "The DFT code, and icet 4.0 for the arrangement", "known_error": "In our tests on 14 alloys of tetrahedral semiconductors, the gap (with spin–orbit coupling, where that was calculated) was on average 0.2 eV narrower than the measured one (mostly at low temperature); and six alloys' interaction parameters lay on average 0.03 eV from those fitted to phase diagrams, usually above."}, "notes": ["A point with no name holds a band edge of an end member, and in the alloy may lie on a valley's slope.", "In our tests two codes' mixing energies differed by up to 1.3 meV per atom, which here would be 0.05 eV in the interaction parameter.", "The cell holds only 3 Sn atoms, so it is a rough stand-in for a random alloy, above all for the bowing.", "The distances are means over each shared site's 4 nearest atoms.", "The formation energy is relative to hcp Zn, diamond Si, grey Sn and grey As.", "Coordinates of k are in the reciprocal axes of the conventional cell."], "values": {"band_gap_eV": 1.72, "band_gap_with_spin_orbit_eV": 1.66, "gap_type": "direct", "valence_top_at": "Γ", "conduction_bottom_at": "Γ", "gaps_to_the_conduction_edge_at_other_points_eV": {"near k = (0.06, 0, 1)": 1.79, "zone-boundary point k = (0.5, 0.5, 0)": 1.89}, "bowing_at_this_x_eV": 0.3, "end_members_gaps_in_this_structure_eV": {"ZnSnAs2": 0.76, "ZnSiAs2": 1.75}, "mixing_energy_meV_per_atom": 6.4, "interaction_parameter_eV_per_shared_site": 0.234, "formation_energy_eV_per_atom": -0.259, "density_g_per_cm3": 4.87, "volume_Å3_per_atom": 21.69, "volume_above_vegards_law_percent": 0.0, "mean_nearest_neighbour_distances_Å": {"Sn–As": 2.57, "Si–As": 2.37}}, "structure": {"cell": {"a": 5.617, "c": 11.001}, "sites": [["Zn", "4a", 0, 0, 0], [{"Sn": 0.125, "Si": 0.875}, "4b", 0, 0, 0.5], ["As", "8d", 0.2577, 0.25, 0.125]], "relaxed_in": "r²SCAN+rVV10", "starting_structure": "one between the relaxed ZnSnAs2 and ZnSiAs2, both begun in the structure of ZnSnAs2, which is a measured one from the Crystallography Open Database"}, "ground_state": {"method": "r²SCAN+rVV10", "program": "dft", "energy_above_hull_meV_per_atom": 6}, "notes_on_the_results": {"notes": ["The gap with spin–orbit coupling is HSE06's, less the 0.06 eV that the coupling takes from r²SCAN+rVV10's gap in this cell.", "Two conduction states at Γ cross in this series. One is zinc blende's s-like state, which is the lower of the two in ZnSnAs2. The cations' order folds the other to Γ from zinc blende's zone boundary, and it's the lower in ZnSiAs2, whose least gap needn't be at Γ. This cell's edge is the folded one, by an unfolding of its semilocal levels onto zinc blende, with the shift that HSE06 gives them in the end members. So its gap at Γ is direct only by folding, and probably absorbs light weakly. The bowing is taken between the end members' HSE06 gaps to that same state, which are 1.79 eV in ZnSnAs2 and 1.75 in ZnSiAs2.", "The structure is the supercell's average, in ZnSnAs2's symmetry, and the atoms lie up to 0.26 Å from its sites. A learned potential took the relaxation's first steps, and DFT finished it."]}, "run_times": {"this_property": ["r²SCAN+rVV10 single point, 6 runs (8 atoms): from 6 s (75 k-points) to 12 s (75 k-points, spin-polarised) on 4 vCPUs (AMD EPYC), summing to 54 s.", "r²SCAN+rVV10 relaxation (8 atoms, 5×5×5 k-mesh, 5 steps): 11 s on 4 vCPUs (AMD EPYC).", "r²SCAN+rVV10 single point with band energies, 2 runs (8 atoms, 147 k-points): 7 s (bands at 3 k-points) and 15 s (bands at 70 k-points) on 4 vCPUs (AMD EPYC).", "r²SCAN+rVV10+SOC single point with band energies, 2 runs (8 atoms, 75 k-points): 11 s (bands at 8 k-points) and 13 s (with a search for the band edges over many further k-points) on 16 vCPUs (AMD EPYC).", "The learned potential PET-MAD, first guess at the structure, which DFT may not use (8 atoms): 14 s on 4 vCPUs (AMD EPYC).", "r²SCAN+rVV10 single point, 5 runs (8 atoms): from 11 s (96 k-points) to 27 s (75 k-points, spin-polarised) on 4 vCPUs, summing to 1.7 min.", "r²SCAN+rVV10 relaxation, 2 runs (8 atoms, 5 steps): 14 s (32 k-points) and 16 s (75 k-points) on 4 vCPUs (Intel Xeon).", "r²SCAN+rVV10 relaxation (96 atoms, 2×2×2 k-mesh, 5 steps): 3.9 min on 16 vCPUs (Intel Xeon).", "r²SCAN+rVV10 single point with band energies, 4 runs (8 atoms): from 8 s (75 k-points, bands at 11 k-points) to 30 s (75 k-points, bands at 61 k-points) on 4 vCPUs (Intel Xeon), summing to 62 s.", "r²SCAN+rVV10 single point with band energies (96 atoms, 1 k-point, bands at 5 k-points): 61 s on 16 vCPUs (Intel Xeon).", "The learned potential PET-MAD, relaxations of the shaken end members, with the choice of their supercell (96 atoms): 29 s on 4 vCPUs (Intel Xeon).", "HSE06 single point with band energies, 4 runs (8 atoms, bands at 4 k-points): from 15 s (12 k-points) to 62 s (5×5×5 k-mesh) on 16 vCPUs (Intel Xeon), summing to 2.5 min.", "icet and the learned potential PET-MAD, search for a special quasirandom structure, and its relaxation to start DFT from (96 atoms): 31 s on 4 vCPUs (Intel Xeon).", "r²SCAN+rVV10+SOC single point with band energies, 2 runs (8 atoms, 12 k-points, bands at 4 k-points): 37 to 44 s each on 4 vCPUs (Intel Xeon).", "r²SCAN+rVV10+SOC single point with band energies (96 atoms, 1 k-point, bands at 1 k-point): 54 s on 16 vCPUs (AMD EPYC).", "HSE06 single point with unfolded bands (96 atoms, 1 k-point, bands at 3 k-points): 33 min on 32 vCPUs (Intel Xeon).", "HSE06 single point with unfolded bands, 2 runs (8 atoms, 12 k-points, bands at 2 k-points): 2.1 to 2.8 min each on 16 vCPUs (Intel Xeon).", "r²SCAN+rVV10 single point with unfolded bands, 3 runs (bands at 2 k-points): from 13 s (8 atoms, 12 k-points) to 6.0 min (96 atoms, 1 k-point) on 16 vCPUs (Intel Xeon), summing to 6.5 min.", "Together these used 24 vCPU-hours.", "Of these, the runs added for a random alloy's supercell (methods run: r²SCAN+rVV10, a learned potential, HSE06, r²SCAN+rVV10+SOC) used 24 vCPU-hours.", "A calculation may also rest on runs that weren't added for it.", "Its runs, timed or not, include those on its pure end members."]}}